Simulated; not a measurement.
{"formula": "LaMnO3", "space_group": "Pnma", "property": "relaxed structure and formation energy", "method": {"name": "r²SCAN+U (U = 1.7 eV on Mn)", "program": "dft", "known_error": "On oxides and halides with a U in our tests, it missed measured formation enthalpies by 0.03 eV per atom and volumes by 1% on average. Its competing phases and elements may have used any of our builds. Put on one zero, their energies agreed within 0.13 meV per atom in nine of ten, but about one magnetic run in fifty ended in another state."}, "notes": ["A learned potential took the relaxation's first steps, and DFT finished it. No distortion of lower symmetry was looked for, except any that an order of spins or orbitals brings, so the crystal may be unstable against one.", "The hull is built from a list of measured and predicted phases of these elements, in the same method. Most of those were relaxed by a learned potential and then loosely by DFT, which in a few left the potential's cell as it was.", "The energies of the metals with a U, and of O₂, F₂ and Cl₂, each have a shift that is fitted to measured formation enthalpies.", "The states at the Fermi level are averaged over about 0.1 eV.", "A label such as O1 counts that element's sites, in the structure's order.", "The formation energy is relative to double hcp La, Mn's fitted energy and O₂'s fitted energy.", "r²SCAN+U can choose the wrong magnetic order, or give one to a crystal that really has none."], "caution": "Some of these results are doubtful; see the notes after them.", "structure": {"cell": {"a": 5.56, "b": 7.865, "c": 5.548}, "sites": [["La", "4c", 0.0297, 0.25, 0.4934], ["Mn", "4a", 0, 0, 0], ["O", "4c", 0.4876, 0.25, 0.5728], ["O", "8d", 0.2181, 0.5391, 0.722]], "relaxed_in": "r²SCAN+U (U = 1.7 eV on Mn)", "before_relaxation": {"source": "a measured one from the Crystallography Open Database", "space_group": "Pnma", "cell": {"a": 5.747, "b": 7.693, "c": 5.537}, "sites": [["La", "4c", 0.049, 0.25, 0.4922], ["Mn", "4a", 0, 0, 0], ["O", "4c", 0.4874, 0.25, 0.5745], ["O", "8d", 0.1934, 0.5384, 0.7256]]}}, "values": {"formation_energy_eV_per_atom": -3.01, "energy_above_hull_meV_per_atom": 0, "band_gap_eV": 0.0, "states_at_fermi_level_per_eV_per_atom": 0.09, "unenhanced_sommerfeld_coefficient_mJ_per_K2_per_mol_of_atoms": 0.22, "density_g_per_cm3": 6.62, "volume_Å3_per_atom": 12.13, "magnetic_order": "ferromagnetic", "kind_of_order_is_decided_in_this_method": false, "net_moment_μB_per_formula_unit": 4.0, "dimensions_of_bonding": 3, "is_polar": false, "nearest_neighbours_Å": {"Mn–O": 1.99, "La–O": 2.42}, "neighbours": {"La": "9 O at 2.42 to 3.05 Å [1 more O at 3.15 Å]", "Mn": "6 O (2 at 1.99, 2 at 2.01 and 2 at 2.02 Å) [MnO₆ octahedron]", "O1": "2 Mn at 2.01 Å (156° apart) and 3 La (1 at 2.42, 1 at 2.58 and 1 at 3.05 Å)", "O2": "2 Mn at 1.99 and 2.02 Å (158° apart) and 3 La (1 at 2.47, 1 at 2.64 and 1 at 2.81 Å)"}, "shortest_distances_of_other_pairs_Å": {"La–Mn": 3.27, "La–La": 3.88, "Mn–Mn": 3.93}, "lowest_mixture_of_other_formulas": [{"formula": "La14Mn13O42", "space_group": "R-3", "share_of_atoms": 0.863, "formation_energy_eV_per_atom": -3.005, "structure_is_from": "the Materials Project"}, {"formula": "MnO", "space_group": "Fm-3m", "share_of_atoms": 0.075, "formation_energy_eV_per_atom": -1.97, "structure_is_from": "the Materials Project"}, {"formula": "La2O3", "space_group": "P-3m1", "share_of_atoms": 0.062, "formation_energy_eV_per_atom": -3.771, "structure_is_from": "the Materials Project"}], "energy_above_that_mixture_meV_per_atom": -35}, "measured": ["Measured at 298 K: a = 5.747 Å, b = 7.693 Å and c = 5.537 Å (Rodríguez-Carvajal et al., Physical Review B, 1998; COD 1006141). The relaxed volume is 0.9% smaller. In the measured cell, the relaxed fractional coordinates put every atom within 0.15 Å of its measured place.", "The measured enthalpy of formation is −2.954 eV per atom, at 298 K, taken here to be of the form with space group Pnma (quoted by Kotomin et al., arXiv:0802.0193, 2008).", "The measured optical gap is about 1.5 eV, the onset of absorption, between 10 and 300 K, by reflectance and Kramers–Kronig analysis, on a twinned crystal, taken here to be of the form with space group Pnma (Quijada et al., arXiv:cond-mat/0102437, 2001).", "Another published value of the optical gap is 1.1 eV, at an unstated temperature, by optical measurements, taken here to be of the form with space group Pnma (quoted by Horiba et al., arXiv:cond-mat/0406315, 2004).", "The measured magnetic order is antiferromagnetic, in an A-type pattern, by neutron diffraction, on a single crystal, at low temperature (Quijada et al., arXiv:cond-mat/0102437, 2001).", "The measured ordered moment of its Mn atoms is 3.87 μB (quoted by Mihalik et al., arXiv:1310.3592, 2013).", "The measured Néel temperature is about 139.6 K, by SQUID magnetometry, on a single crystal (Kovaleva et al., arXiv:0907.0970, 2009).", "The measured Weiss temperature is 52 K (quoted by Harrison, arXiv:0807.2248, 2008).", "The measured bulk modulus is 108 GPa (quoted by Wu et al., arXiv:1403.7998, 2014).", "The measured static permittivity is 18 ± 1.8, at a low temperature, by AC impedance measurements, on a polycrystal (Cohn et al., arXiv:cond-mat/0410657, 2004).", "A measured enthalpy of formation is usually for about 298 K, and from the elements in their standard states. It includes zero-point motion and the heat that the compound and its elements take up from 0 K, which a calculated formation energy leaves out.", "A real order can be non-collinear, or repeat over a longer distance than any of the few arrangements that are calculated.", "An ordered moment that is measured by neutrons includes the orbital part, and in an antiferromagnet is lowered by zero-point fluctuations of the spins, while a calculated one is the spin within a sphere.", "Measured: band gap 1.3 eV (orthorhombic perovskite).", "Measured: band gap 1.1 eV (approximate, p-type).", "Measured: density 6.57 g/cm³.", "Measured: density 6.89 g/cm³ (pseudocubic distorted perovskite, calculated from crystal structure).", "Measured: density 6.84 g/cm³.", "Measured: formation enthalpy -2.954 eV/atom (298.15 K, experimental standard enthalpy).", "Measured: formation enthalpy -1425 kJ/mol (298.15 K, experimental standard enthalpy).", "Measured: optical gap 1.1 eV (orthorhombic perovskite, approximate).", "Measured: volume 12.24 Å³/atom (diffraction).", "Measured: volume 12.24 Å³/atom (298 K, diffraction).", "Measured: volume 12.12 Å³/atom (diffraction)."], "notes_on_the_results": {"notes": ["Through its 9 O, La shares faces with 2 Mn, edges with 6 La and 6 Mn, and corners with 6 La. Through its 6 O, Mn shares faces with 2 La, edges with 6 La, and corners with 6 Mn (Mn–O–Mn 156 to 158°).", "Another structure of this formula, one from the Materials Project in space group R-3c, lies 3 meV per atom above the crystal, which counts as a tie, and has nearly the same volume.", "The relaxed crystal is itself among the listed phases, one from the Materials Project, and the Materials Project or the COD lists a sample in its space group.", "A state with opposed spins, which keeps the starting structure's unequal bonds, lies a little higher, and the real crystal may be in it.", "Occupations of the d shells' natural orbitals, out of 1 for each spin, with U = 1.7 eV on Mn: Mn, majority 1.00, 0.99 × 2, 0.79, 0.73 and minority 0.19, 0.18, 0.07 × 3.", "The electrons with a U may settle in several states, and this is the lowest that a search found in this cell.", "It has no gap, as the valence and conduction bands overlap, by at least 0.42 eV.", "The crystal comes out as a metal with its U, which suits insulators: a U favours moments, and an order of charges or orbitals that would open a gap can be missed."]}, "run_times": {"relaxation_and_ground_state": ["r²SCAN+U single point, 8 runs (20 atoms, spin-polarised): from 12 s (24 k-points, light settings) to 16 s (36 k-points) on 4 vCPUs (AMD EPYC), summing to 1.9 min.", "r²SCAN+U single point, 29 runs (spin-polarised): from 7 s (20 atoms, 108 k-points, light settings) to 36 s (40 atoms, 90 k-points) on 16 vCPUs (AMD EPYC), summing to 9.7 min.", "r²SCAN+U search for the lowest filling of the orbitals, 2 runs (20 atoms, 18 k-points, spin-polarised, light settings): 16 to 32 s each on 4 vCPUs (AMD EPYC).", "r²SCAN+U relaxation, 7 runs (spin-polarised): from 22 s (20 atoms, 36 k-points, 8 steps) to 86 s (40 atoms, 36 k-points, 12 steps) on 16 vCPUs (AMD EPYC), summing to 6.6 min.", "r²SCAN+U single point with band energies, 4 runs (20 atoms, 392 k-points, spin-polarised): from 21 s (bands at 4 k-points) to 51 s (bands at 176 k-points) on 16 vCPUs, summing to 2.0 min.", "Together these used 5.1 vCPU-hours."]}}